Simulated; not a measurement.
{"formula": "K2GdP2S7", "space_group": "C2", "property": "relaxed structure and formation energy", "method": {"name": "r²SCAN+rVV10", "program": "dft"}, "notes": ["The hull is built from a list of measured and predicted phases of these elements, in the same method. Most of those were relaxed by a learned potential and then loosely by DFT, which in a few left the potential's cell as it was.", "A label such as K1 counts that element's sites, in the structure's order.", "The gap in r²SCAN+rVV10 is typically 20 to 30% too narrow, by our tests.", "r²SCAN+rVV10 can choose the wrong magnetic order, or give one to a crystal that really has none."], "caution": "Some of these results are doubtful; see the notes after them.", "structure": {"cell": {"a": 22.452, "b": 6.68, "c": 8.464, "beta": 78.21}, "sites": [["K", "4c", 0.0261, 0, 0.2264], ["K", "4c", 0.194, -0.0317, 0.6363], ["Gd", "4c", 0.1563, 0.4831, 0.0471], ["P", "4c", 0.0309, 0.497, 0.8801], ["P", "4c", 0.2005, 0.0286, 0.224], ["S", "4c", 0.0227, 0.4947, 0.281], ["S", "4c", 0.0824, 0.2476, 0.8862], ["S", "4c", 0.083, 0.744, 0.891], ["S", "4c", 0.1451, 0.7887, 0.2895], ["S", "4c", 0.1583, 0.2744, 0.3373], ["S", "4c", 0.2171, 0.4866, 0.7157], ["S", "4c", 0.2176, 0.0922, 0.9805]], "relaxed_in": "r²SCAN+rVV10", "before_relaxation": {"source": "a guess, made by putting other elements into another crystal's structure, and relaxing or resizing it with learned potentials", "space_group": "C2", "cell": {"a": 22.935, "b": 6.772, "c": 9.035, "beta": 96.54}, "sites": [["K", "4c", 0.0524, 0, 0.202], ["K", "4c", 0.1921, 0.0201, 0.6186], ["Gd", "4c", 0.1607, 0.4886, 0.0294], ["P", "4c", 0.017, 0.4999, 0.8902], ["P", "4c", 0.2251, 0.0322, 0.2021], ["S", "4c", 0.0538, 0.5005, 0.2601], ["S", "4c", 0.0685, 0.2546, 0.8941], ["S", "4c", 0.0698, 0.741, 0.8964], ["S", "4c", 0.1814, 0.7868, 0.2609], ["S", "4c", 0.1878, 0.2664, 0.2979], ["S", "4c", 0.1876, 0.5138, 0.7311], ["S", "4c", 0.2153, 0.0884, 0.9773]]}}, "values": {"formation_energy_eV_per_atom": -1.192, "energy_above_hull_meV_per_atom": 2, "cohesive_energy_eV_per_atom": 4.09, "band_gap_eV": 2.41, "gap_is_direct": false, "least_direct_gap_eV": 2.47, "density_g_per_cm3": 2.79, "volume_Å3_per_atom": 25.89, "magnetic_order": "ferromagnetic", "kind_of_order_is_decided_in_this_method": false, "net_moment_μB_per_formula_unit": 7.0, "dimensions_of_bonding": 3, "is_polar": true, "nearest_neighbours_Å": {"P–S": 1.99, "Gd–S": 2.83, "K–S": 3.16}, "neighbours": {"K1": "8 S at 3.16 to 3.77 Å [1 more S at 4.42 Å]", "K2": "9 S at 3.17 to 3.61 Å", "Gd": "8 S at 2.83 to 3.24 Å", "P1": "3 S (1 at 1.99, 1 at 2.03 and 1 at 2.04 Å) and 1 P at 2.21 Å", "P2": "4 S (1 at 2.03, 2 at 2.04 and 1 at 2.06 Å)", "S1": "1 P at 1.99 Å, 1 Gd at 3.24 Å and 2 K at 3.34 and 3.41 Å", "S2, S3 and S6": "1 P at 2.03 to 2.04 Å, 1 Gd at 2.83 to 2.90 Å and 3 K at 3.23 to 3.58 Å", "S4": "1 P at 2.03 Å, 1 Gd at 2.87 Å and 2 K at 3.16 and 3.55 Å", "S5": "1 P at 2.04 Å, 1 Gd at 2.83 Å and 3 K (1 at 3.47, 1 at 3.61 and 1 at 3.77 Å)", "S7": "1 P at 2.06 Å, 2 Gd at 2.89 and 2.95 Å and 1 K at 3.17 Å"}, "shortest_distances_of_other_pairs_Å": {"Gd–P": 3.4, "K–P": 3.49}, "lowest_mixture_of_other_formulas": [{"formula": "K3Gd3P4S16", "space_group": "C2/c", "share_of_atoms": 0.65, "formation_energy_eV_per_atom": -1.256, "structure_is_from": "the Materials Project"}, {"formula": "K4P2S6", "space_group": "P2_1/c", "share_of_atoms": 0.25, "formation_energy_eV_per_atom": -1.123, "structure_is_from": "the Materials Project"}, {"formula": "KGdP2S7", "space_group": "P2_1/c", "share_of_atoms": 0.092, "formation_energy_eV_per_atom": -1.065, "structure_is_by_analogy": true}, {"formula": "P", "share_of_atoms": 0.008}], "energy_above_that_mixture_meV_per_atom": 2}, "notes_on_the_results": {"notes": ["DFT reaches this structure both by itself and after a learned potential has taken the relaxation's first steps. No distortion of lower symmetry was looked for, except any that an order of spins or orbitals brings, so the crystal may be unstable against one.", "The lowest orders that were compared lie within 1 meV per magnetic atom of each other, so in this method the crystal would order only below about 10 K, if at all, unless other pairs of spins couple more strongly.", "The crystal's relaxation moved far from the starting structure.", "Through its 8 S, Gd shares edges with 3 P, and corners with 2 Gd and 2 P. Through its 3 S, P1 shares an edge with 1 Gd, and a corner with 1 Gd. Through its 4 S, P2 shares edges with 2 Gd, and a corner with 1 Gd. That count leaves out K.", "The formation energy is relative to bcc K, ferromagnetic hcp Gd, black P (measured enthalpies usually start from red P or else from white P, which lies higher) and orthorhombic S₈.", "The magnetic order is undecided, since the lowest states are too close to rank with confidence.", "The gap depends on the order: in r²SCAN+rVV10 and on the same k-points, another state, with opposed spins and no net moment, has a gap that is 0.06 eV wider.", "The band gap runs from the top of the valence bands at a point near k = (0.5, 0, 0.17) in the majority spin to the bottom of the conduction bands at the zone-boundary point k = (0, 0, 0.5) in the other. The least direct gap within one spin lies at a point near k = (0.49, 0, 0.39). Here k is in the reciprocal axes of the conventional cell."], "on_the_method": {"known_error": "On compounds with a large volume per atom in our tests, it missed measured formation enthalpies by 0.06 eV per atom and volumes by 1.7% on average. Its competing phases and elements may have used any of our builds. Put on one zero, their energies agreed within 0.13 meV per atom in nine of ten, but about one magnetic run in fifty ended in another state."}}, "run_times": {"relaxation_and_ground_state": ["The learned potential PET-OMat, first guess at the structure, which DFT may not use (24 atoms): 12 s on 4 vCPUs (AMD EPYC).", "r²SCAN+rVV10 single point, 27 runs (spin-polarised): from 11 s (24 atoms, 15 k-points, light settings) to 64 s (48 atoms, 40 k-points, light settings) on 16 vCPUs, summing to 13 min.", "r²SCAN+rVV10 relaxation, 3 runs (24 atoms, 15 k-points, spin-polarised): from 25 s (2 steps) to 65 s (8 steps) on 16 vCPUs (Intel Xeon), summing to 2.2 min.", "r²SCAN+rVV10 single point with band energies, 3 runs (24 atoms, 72 k-points, spin-polarised): from 60 s (bands at 40 k-points) to 2.5 min (bands at 74 k-points) on 16 vCPUs (Intel Xeon), summing to 5.3 min.", "Together these used 5.5 vCPU-hours."]}}